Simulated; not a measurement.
{"formula": "CaTm2S4", "space_group": "Pnma", "property": "phonon spectrum", "method": {"name": "harmonic phonons by finite displacements in r²SCAN", "program": "Our DFT code for the forces and phonopy 4.13 for the interpolation, with our own scripts for the force constants and sums", "known_error": "In our tests of r²SCAN on insulators without moments, the highest optical frequency at Γ, without any longitudinal shift, was typically 1.3% from the measured one (91 crystals) and the entropy at 298 K 1.2% (62), with nine in ten within about 6 and 4%, but one soft polar mode was 30% too low."}, "notes": ["The force constants are from frozen waves at 8 distinct wavevectors, on a superlattice that is at least 7 Å across.", "The LO–TO splitting is from Born charges and ε∞ found by perturbation theory in our DFT code with r²SCAN.", "The optical frequencies at Γ are without the shift of the longitudinal modes.", "On a superlattice under 10 Å across the displacements may be off by 5% or more, since it has few of the long waves on which they rest.", "The sums over the modes are given whether or not the crystal survives to each temperature, and leave out anharmonicity and thermal expansion.", "The sums also lack the part of the 4f electrons that are held in the core.", "An instability between the calculated wavevectors could be missed, as could a weak one to a uniform strain.", "The Debye temperature is that of a Debye spectrum with the same mean frequency, and can lie far from the usual one, which rests on the sound waves.", "The dispersion's lines are in the reciprocal axes of the conventional cell, and run from Γ up to the wave that doubles the primitive cell. A point with * is interpolated, which is least sure for the lowest branches, and can make a real mode imaginary. At ζ = 0 the longitudinal modes have their shift for that direction. On a superlattice under 10 Å across, a low mode with * can be off by half or more, as one was in our test of HfVGe.", "Wavevectors q are in the reciprocal axes of the conventional cell.", "Our tests of these vibrations against measurement had no crystal with a partly filled 4f shell in the core.", "The remaining notes are on the crystal's structure and ground state.", "Tm is calculated as trivalent, with its 4f electrons held in the core, so their moment and levels are left out. Its PAW file is pslibrary's, regenerated with an added f projector that was set by agreement with VASP.", "Tm's empty 4f level may really lie below the conduction band, and narrow the gap.", "The gap in r²SCAN is typically 20 to 30% too narrow, by our tests."], "structure": {"cell": {"a": 12.822, "b": 3.846, "c": 12.989}, "sites": [["Ca", "4c", 0.1308, 0.25, 0.0833], ["Tm", "4c", 0.3528, 0.25, 0.2977], ["Tm", "4c", 0.393, 0.25, 0.9172], ["S", "4c", 0.0308, 0.25, 0.8815], ["S", "4c", 0.242, 0.25, 0.4737], ["S", "4c", 0.2827, 0.25, 0.7384], ["S", "4c", 0.4662, 0.25, 0.118]], "relaxed_in": "r²SCAN", "starting_structure": "a calculated one from the Materials Project"}, "values": {"has_imaginary_modes": false, "highest_frequency_cm-1": 343, "optical_frequencies_at_gamma_cm-1": [39, 53, 54, 57, 58, 64, 64, 64, 65, 67, 68, 75, 76, 77, 82, 85, 96, 109, 112, 117, 124, 125, 131, 132, 133, 135, 136, 158, 169, 171, 177, 180, 181, 191, 191, 192, 194, 195, 195, 198, 200, 203, 204, 206, 209, 210, 211, 215, 215, 216, 221, 228, 234, 235, 236, 236, 236, 236, 239, 239, 240, 244, 246, 247, 248, 254, 261, 267, 268, 270, 287, 299, 300, 302, 309, 312, 317, 317, 320, 325, 332], "highest_longitudinal_frequency_at_gamma_cm-1": 343, "frequencies_at_zone_boundary_cm-1": {"q = (0, 0, 1/2)": [26, 26, 33, 33, 55, 55, 57, 57, 61, 61, 66, 66, 67, 67, 72, 72, 76, 76, 97, 97, 104, 104, 119, 119, 125, 125, 132, 132, 140, 140, 163, 163, 180, 180, 186, 186, 191, 191, 194, 194, 197, 197, 198, 198, 204, 204, 208, 208, 214, 214, 216, 216, 227, 227, 233, 233, 235, 235, 238, 238, 239, 239, 242, 242, 244, 244, 247, 247, 263, 263, 268, 268, 292, 292, 299, 299, 312, 312, 317, 317, 319, 319, 328, 328], "q = (1/2, 0, 0)": [33, 33, 37, 37, 47, 47, 50, 50, 59, 59, 66, 66, 72, 72, 73, 73, 78, 78, 93, 93, 102, 102, 125, 125, 131, 131, 132, 132, 134, 134, 163, 163, 174, 174, 184, 184, 192, 192, 193, 193, 196, 196, 200, 200, 205, 205, 208, 208, 211, 211, 215, 215, 227, 227, 234, 234, 236, 236, 236, 236, 238, 238, 241, 241, 248, 248, 253, 253, 257, 257, 272, 272, 288, 288, 299, 299, 311, 311, 315, 315, 321, 321, 339, 339], "q = (1/2, 0, 1/2)": [41, 41, 42, 42, 42, 42, 42, 42, 67, 67, 70, 70, 71, 71, 78, 78, 83, 83, 84, 84, 102, 102, 111, 111, 125, 125, 132, 132, 147, 147, 160, 160, 181, 181, 181, 181, 194, 194, 195, 195, 195, 195, 197, 197, 208, 208, 210, 210, 211, 211, 215, 215, 229, 229, 233, 233, 235, 235, 237, 237, 238, 238, 240, 240, 243, 243, 247, 247, 265, 265, 269, 269, 291, 291, 294, 294, 313, 313, 314, 314, 322, 322, 334, 334], "q = (0, 1/2, 0)": [65, 65, 68, 68, 82, 82, 84, 84, 85, 85, 87, 87, 90, 90, 97, 97, 118, 118, 119, 119, 128, 128, 136, 136, 142, 142, 146, 146, 158, 158, 161, 161, 177, 177, 178, 178, 198, 198, 201, 201, 210, 210, 212, 212, 213, 213, 215, 215, 226, 226, 229, 229, 235, 235, 239, 239, 240, 240, 249, 249, 254, 254, 256, 256, 260, 260, 262, 262, 269, 269, 270, 270, 279, 279, 280, 280, 298, 298, 298, 298, 304, 304, 312, 312], "q = (1/2, 1/2, 0)": [67, 67, 67, 67, 83, 83, 83, 83, 87, 87, 87, 87, 92, 92, 92, 92, 119, 119, 119, 119, 136, 136, 136, 136, 141, 141, 141, 141, 159, 159, 159, 159, 177, 177, 177, 177, 199, 199, 199, 199, 211, 211, 211, 211, 214, 214, 214, 214, 227, 227, 227, 227, 235, 235, 235, 235, 245, 245, 245, 245, 254, 254, 254, 254, 265, 265, 265, 265, 268, 268, 268, 268, 279, 279, 279, 279, 297, 297, 297, 297, 308, 308, 308, 308], "q = (0, 1/2, 1/2)": [67, 67, 69, 69, 81, 81, 83, 83, 87, 87, 87, 87, 90, 90, 96, 96, 117, 117, 119, 119, 130, 130, 133, 133, 145, 145, 146, 146, 158, 158, 160, 160, 177, 177, 178, 178, 198, 198, 201, 201, 208, 208, 213, 213, 214, 214, 216, 216, 228, 228, 230, 230, 235, 235, 235, 235, 244, 244, 246, 246, 252, 252, 253, 253, 259, 259, 262, 262, 272, 272, 274, 274, 275, 275, 282, 282, 297, 297, 298, 298, 305, 305, 311, 311], "q = (1/2, 1/2, 1/2)": [68, 68, 68, 68, 84, 84, 84, 84, 86, 86, 86, 86, 91, 91, 91, 91, 118, 118, 118, 118, 137, 137, 137, 137, 141, 141, 141, 141, 158, 158, 158, 158, 178, 178, 178, 178, 199, 199, 199, 199, 211, 211, 211, 211, 215, 215, 215, 215, 228, 228, 228, 228, 236, 236, 236, 236, 244, 244, 244, 244, 252, 252, 252, 252, 264, 264, 264, 264, 271, 271, 271, 271, 279, 279, 279, 279, 297, 297, 297, 297, 308, 308, 308, 308]}, "dispersion_cm-1": {"(ζ, 0, 0)": {"ζ = 0": [0, 0, 0, 39, 53, 54, 57, 58, 64, 64, 65, 65, 67, 68, 75, 76, 77, 82, 85, 96, 109, 112, 117, 124, 125, 131, 132, 133, 135, 136, 158, 169, 171, 178, 180, 181, 191, 192, 194, 195, 195, 195, 198, 200, 203, 206, 209, 210, 211, 215, 215, 216, 221, 227, 234, 235, 236, 236, 236, 236, 236, 239, 240, 244, 246, 247, 247, 254, 261, 267, 268, 270, 287, 288, 300, 302, 309, 309, 312, 317, 320, 325, 332, 343], "ζ = 1/4*": [17, 19, 30, 41, 46, 51, 52, 52, 57, 66, 67, 67, 69, 69, 76, 77, 78, 85, 85, 88, 106, 106, 124, 125, 125, 132, 132, 133, 135, 135, 159, 168, 171, 177, 182, 182, 191, 192, 194, 194, 194, 199, 199, 200, 201, 207, 209, 209, 210, 214, 215, 216, 223, 228, 235, 235, 236, 236, 236, 236, 238, 239, 240, 243, 247, 248, 250, 253, 258, 263, 269, 272, 288, 288, 300, 300, 310, 311, 313, 316, 320, 323, 335, 342], "ζ = 1/2": [33, 33, 37, 37, 47, 47, 50, 50, 59, 59, 66, 66, 72, 72, 73, 73, 78, 78, 93, 93, 102, 102, 125, 125, 131, 131, 132, 132, 134, 134, 163, 163, 174, 174, 184, 184, 192, 192, 193, 193, 196, 196, 200, 200, 205, 205, 208, 208, 211, 211, 215, 215, 227, 227, 234, 234, 236, 236, 236, 236, 238, 238, 241, 241, 248, 248, 253, 253, 257, 257, 272, 272, 288, 288, 299, 299, 311, 311, 315, 315, 321, 321, 339, 339]}, "(0, ζ, 0)": {"ζ = 0": [0, 0, 0, 39, 53, 54, 57, 58, 64, 64, 65, 65, 67, 68, 75, 76, 77, 82, 85, 96, 109, 112, 117, 124, 126, 131, 132, 133, 135, 136, 158, 169, 171, 177, 180, 181, 191, 191, 192, 194, 195, 195, 198, 203, 204, 206, 209, 210, 211, 215, 215, 216, 221, 227, 228, 234, 235, 236, 236, 236, 239, 239, 239, 244, 246, 247, 248, 254, 261, 267, 268, 270, 287, 299, 300, 302, 309, 312, 317, 317, 320, 325, 332, 337], "ζ = 1/4*": [49, 56, 58, 65, 66, 70, 70, 75, 77, 81, 83, 86, 88, 99, 100, 103, 104, 106, 106, 110, 116, 126, 126, 128, 131, 131, 141, 151, 167, 169, 173, 174, 175, 176, 176, 178, 180, 181, 181, 185, 193, 196, 204, 204, 208, 210, 213, 216, 221, 222, 226, 229, 232, 235, 235, 237, 240, 240, 241, 242, 245, 254, 254, 255, 257, 259, 261, 262, 264, 272, 273, 278, 279, 281, 289, 289, 294, 298, 298, 299, 301, 304, 306, 328], "ζ = 1/2": [65, 65, 68, 68, 82, 82, 84, 84, 85, 85, 87, 87, 90, 90, 97, 97, 118, 118, 119, 119, 128, 128, 136, 136, 142, 142, 146, 146, 158, 158, 161, 161, 177, 177, 178, 178, 198, 198, 201, 201, 210, 210, 212, 212, 213, 213, 215, 215, 226, 226, 229, 229, 235, 235, 239, 239, 240, 240, 249, 249, 254, 254, 256, 256, 260, 260, 262, 262, 269, 269, 270, 270, 279, 279, 280, 280, 298, 298, 298, 298, 304, 304, 312, 312]}, "(0, 0, ζ)": {"ζ = 0": [0, 0, 0, 39, 53, 54, 57, 58, 64, 64, 65, 65, 67, 68, 75, 76, 77, 82, 85, 96, 109, 112, 117, 124, 125, 131, 132, 133, 135, 136, 158, 171, 177, 180, 181, 186, 191, 191, 193, 194, 195, 198, 200, 203, 204, 206, 209, 210, 211, 211, 215, 215, 216, 228, 234, 235, 236, 236, 236, 236, 239, 239, 240, 244, 246, 247, 248, 254, 259, 261, 267, 268, 287, 299, 299, 300, 309, 312, 317, 317, 317, 320, 325, 333], "ζ = 1/4*": [13, 17, 30, 35, 48, 55, 57, 57, 63, 65, 65, 67, 68, 68, 74, 75, 76, 82, 88, 93, 108, 112, 113, 124, 125, 126, 132, 133, 138, 138, 159, 168, 179, 180, 181, 188, 191, 191, 192, 194, 196, 197, 200, 203, 204, 204, 207, 209, 212, 214, 215, 216, 220, 229, 234, 234, 236, 236, 237, 237, 239, 239, 241, 243, 243, 246, 247, 252, 258, 265, 267, 268, 288, 297, 299, 299, 310, 312, 317, 317, 318, 320, 326, 331], "ζ = 1/2": [26, 26, 33, 33, 55, 55, 57, 57, 61, 61, 66, 66, 67, 67, 72, 72, 76, 76, 97, 97, 104, 104, 119, 119, 125, 125, 132, 132, 140, 140, 163, 163, 180, 180, 186, 186, 191, 191, 194, 194, 197, 197, 198, 198, 204, 204, 208, 208, 214, 214, 216, 216, 227, 227, 233, 233, 235, 235, 238, 238, 239, 239, 242, 242, 244, 244, 247, 247, 263, 263, 268, 268, 292, 292, 299, 299, 312, 312, 317, 317, 319, 319, 328, 328]}}, "density_of_states": {"bin_width_cm-1": 20, "percent_of_modes": [0, 1, 3, 8, 8, 5, 6, 4, 7, 7, 10, 10, 10, 8, 7, 5, 1, 0]}, "mean_frequency_cm-1": 189, "mean_frequency_by_element_cm-1": {"Ca": 168, "Tm": 107, "S": 236}, "debye_temperature_of_the_mean_frequency_K": 363, "widest_gap_cm-1": 0, "zero_point_energy_meV_per_atom": 35.2, "vibrational_free_energy_meV_per_atom": {"50 K": 35, "100 K": 31, "200 K": 15, "298 K": -13, "600 K": -139, "1000 K": -365}, "vibrational_entropy_J_per_K_mol_atoms": {"50 K": 3.0, "100 K": 9.8, "200 K": 22.2, "298 K": 31.1, "600 K": 47.8, "1000 K": 60.4}, "isochoric_heat_capacity_J_per_K_mol_atoms": {"50 K": 5.9, "100 K": 14.1, "200 K": 21.1, "298 K": 23.0, "600 K": 24.5, "1000 K": 24.8}, "isochoric_specific_heat_at_298_K_J_per_g_K": 0.319, "mean_on_site_force_constant_N_per_m": {"Ca": 72, "Tm": 143, "S": 111}, "rms_displacement_along_one_axis_at_298_K_Å": {"Ca": 0.097, "Tm": 0.083, "S": 0.086}, "rms_displacement_along_one_axis_at_0_K_Å": {"Ca": 0.052, "Tm": 0.034, "S": 0.05}, "rms_displacement_by_axis_at_298_K_Å": {"Ca": {"a": 0.095, "b": 0.089, "c": 0.105}, "Tm": {"a": 0.081, "b": 0.075, "c": 0.092}, "S": {"a": 0.085, "b": 0.082, "c": 0.089}}}, "ground_state": {"method": "r²SCAN", "program": "our DFT code", "energy_above_hull_meV_per_atom": 0, "magnetic_order_without_4f_moments": "none"}, "notes_on_the_results": {"notes": ["The zone's boundary is listed only where a wave doubles the cell. The softest mode there has 70% of its kinetic energy on Tm and 23% on S, and moves the atoms mostly along b.", "The spectrum has no gap wider than 6 cm⁻¹."]}, "run_times": {"this_property": ["Our DFT code, r²SCAN single point, 115 runs: from 18 s (28 atoms, 48 k-points) to 81 s (56 atoms, 24 k-points) on 16 vCPUs (AMD EPYC), summing to 95 min.", "Our DFT code, r²SCAN DFPT permittivity and Born charges with their ground state (28 atoms, 32 k-points, 192-point k-mesh for the field's response in a reduced basis): 11 min on 16 vCPUs (Intel Xeon).", "phonopy, phonon spectrum and thermal properties from given force constants (28 atoms): 5 s on 4 vCPUs (AMD EPYC).", "phonopy, phonon density of states from given force constants (28 atoms): 3 s on 4 vCPUs (AMD EPYC).", "phonopy, phonon dispersion from given force constants (28 atoms): 2 s on 4 vCPUs (AMD EPYC).", "Together these used 28 vCPU-hours."]}}